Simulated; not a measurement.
{"formula": "MnI2Br5", "space_group": "I4", "property": "relaxed structure and formation energy", "method": {"name": "r²SCAN+rVV10", "program": "dft", "known_error": "On layered crystals in our tests, it missed measured formation enthalpies by 0.08 eV per atom and volumes by 1.9% on average. Its competing phases and elements may have used any of our builds. Put on one zero, their energies agreed within 0.13 meV per atom in nine of ten, but about one magnetic run in fifty ended in another state."}, "notes": ["A learned potential took the relaxation's first steps, and DFT finished it. No distortion of lower symmetry was looked for, except any that an order of spins or orbitals brings, so the crystal may be unstable against one.", "The values with spin–orbit coupling rest on a further run, with no atom moved and the spins started along c. All the others leave it out.", "The hull is built from a list of measured and predicted phases of these elements, in the same method. Most of those were relaxed by a learned potential and then loosely by DFT, which in a few left the potential's cell as it was.", "In our tests the cohesive energies of 22 transition metals missed by 0.4 eV per atom on average, and a compound carries its elements' errors in proportion.", "A label such as Br1 counts that element's sites, in the structure's order.", "Our list of phases has no other structure of this formula, so none was compared.", "A non-collinear magnetic order, of which none was calculated, may be lower.", "Without a U, r²SCAN+rVV10 can turn an insulating oxide or halide with moments into a metal.", "r²SCAN+rVV10 can give a metal moments that are too large, or that the real one lacks, and can choose the wrong order."], "caution": "Some of these results are doubtful; see the notes after them.", "values": {"formation_energy_eV_per_atom": -0.411, "energy_above_hull_meV_per_atom": 96, "cohesive_energy_eV_per_atom": 2.13, "band_gap_eV": 0.0, "states_at_fermi_level_per_eV_per_atom": 0.26, "unenhanced_sommerfeld_coefficient_mJ_per_K2_per_mol_of_atoms": 0.61, "density_g_per_cm3": 4.42, "volume_Å3_per_atom": 33.25, "magnetic_order": "antiferromagnetic", "kind_of_order_is_decided_in_this_method": true, "net_moment_μB_per_formula_unit": 0.0, "formation_energy_with_spin_orbit_eV_per_atom": -0.413, "band_gap_with_spin_orbit_eV": 0.0, "states_at_fermi_level_with_spin_orbit_per_eV_per_atom": 0.2, "dimensions_of_bonding": 2, "is_polar": true, "nearest_neighbours_Å": {"Mn–Br": 2.4, "I–Br": 2.69}, "neighbours": {"Mn": "5 Br (1 at 2.40 and 4 at 2.64 Å) [MnBr₅ square pyramid]", "I": "2 Br at 2.69 Å (177° apart)", "Br1": "1 Mn at 2.40 Å", "Br2": "1 Mn at 2.64 Å and 1 I at 2.69 Å (Mn–Br–I 118°)"}, "lowest_mixture_of_other_formulas": [{"formula": "IBr", "space_group": "Cmcm", "share_of_atoms": 0.5, "formation_energy_eV_per_atom": -0.07, "structure_is_from": "the Materials Project"}, {"formula": "MnBr3", "space_group": "P-1", "share_of_atoms": 0.5, "formation_energy_eV_per_atom": -0.943, "structure_is_from": "Alexandria"}], "energy_above_that_mixture_meV_per_atom": 96}, "structure": {"cell": {"a": 9.014, "c": 6.546}, "sites": [["Mn", "2a", 0, 0, 0], ["I", "4b", 0, 0.5, 0.1191], ["Br", "2a", 0, 0, 0.6339], ["Br", "8c", 0.1429, 0.7622, 0.129]], "relaxed_in": "r²SCAN+rVV10", "before_relaxation": {"source": "a calculated one from the Alexandria database", "space_group": "I4", "cell": {"a": 8.825, "c": 9.215}, "sites": [["Mn", "2a", 0, 0, 0], ["I", "4b", 0, 0.5, 0.0612], ["Br", "2a", 0, 0, 0.7418], ["Br", "8c", 0.1535, 0.7684, 0.0674]]}}, "notes_on_the_results": {"notes": ["The states at the Fermi level are averaged over about 0.1 eV. Its bands overlap so little that this average may be what gives it most of them, so they and the Sommerfeld coefficient are only rough.", "The crystal's relaxation moved far from the starting structure.", "The strongest bonds, judged by their lengths, form layers, and the shortest contact between those is I–I at 3.27 Å.", "The formation energy is relative to antiferromagnetic δ-Mn (lower in r²SCAN+rVV10 than its usual form), solid I₂ and solid Br₂.", "Any gap is under 0.05 eV, as the valence and conduction bands touch or nearly do.", "With spin–orbit coupling it has no gap, as the valence and conduction bands overlap by at least 0.09 eV. Without it there is none, as they overlap by at least 0.02 eV. The two overlaps come from different k-points, so a change in them needn't all be the coupling's."]}, "run_times": {"relaxation_and_ground_state": ["The learned potential PET-OMat, first guess at the structure, which DFT may not use (8 atoms): 9 s on 4 vCPUs (AMD EPYC).", "r²SCAN+rVV10 single point, 3 runs (8 atoms, spin-polarised): from 12 s (3×3×3 k-mesh) to 18 s (4×4×4 k-mesh, light settings) on 4 vCPUs (Intel Xeon), summing to 47 s.", "r²SCAN+rVV10 single point, 7 runs (spin-polarised, light settings): from 11 s (16 atoms, 48 k-points) to 50 s (16 atoms, 108 k-points) on 16 vCPUs (Intel Xeon), summing to 2.8 min.", "r²SCAN+rVV10 relaxation, 5 runs (spin-polarised): from 18 s (8 atoms, 160 k-points, 6 steps) to 1.8 min (16 atoms, 180 k-points, 4 steps) on 16 vCPUs (Intel Xeon), summing to 3.5 min.", "r²SCAN+rVV10 single point with band energies, 2 runs (16 atoms, 180 k-points, spin-polarised): 1.8 min (bands at 75 k-points) and 2.4 min (bands at 146 k-points) on 16 vCPUs (Intel Xeon).", "r²SCAN+rVV10 single point with density of states (16 atoms, 40 k-points, 320-point k-mesh for the density of states, spin-polarised): 3.3 min on 16 vCPUs (Intel Xeon).", "r²SCAN+rVV10+SOC single point with density of states (16 atoms, 40 k-points, 320-point k-mesh for the density of states): 20 min on 16 vCPUs (Intel Xeon).", "r²SCAN+rVV10+SOC single point with band energies (16 atoms, 40 k-points, bands at 15 k-points): 2.3 min on 16 vCPUs (Intel Xeon).", "Together these used 9.6 vCPU-hours."]}}